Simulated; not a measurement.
{"formula": "CoPtP", "space_group": "P4/nmm", "property": "optical response and colour of a metal", "method": {"name": "r²SCAN", "program": "dft", "known_error": "In our tests on 21 metals, its reflectance near 633 nm missed the measured one by 4 percentage points in the median, but by 19 to 28 in copper, TiN and AuAl₂, and in an earlier test by 38 in VN."}, "notes": ["The spectrum is that of independent particles, without local fields or spin–orbit coupling. The free electrons' damping isn't calculated, but taken as 0.1 eV. The transitions between bands are smeared by 0.1 eV, and their lifetimes, which would smooth peaks and dips, are left out.", "A reflectance is a flat surface's at normal incidence, and the colour is that of its mirror reflection in daylight. They and ε are means over polarisations. The film is free-standing and has that mean ε, and the sunlight is AM1.5G. The sphere is far smaller than the wavelength, and a value for a range is a mean over photon energy. The dip is the lowest clear local minimum from 390 to 750 nm, and its place is only rough.", "The lowest plasmon is taken as the first energy at which ε₁ rises through zero with an ε₂ under 2, or under 5 if that zero is sharp. The strongest peak of energy loss can lie far higher. Over 8 eV ε₁ often grazes zero, so the plasmon can be many eV wide, and another zero could have counted. Its energy hasn't been tested against measurement.", "The remaining notes are on the crystal's structure and ground state.", "r²SCAN puts the magnetic metals Cr, Fe and Co too low in energy beside many of their compounds, so one that has been made can seem unstable, most of all where that element is among its competing phases."], "structure": {"origin_choice": 2, "cell": {"a": 3.622, "c": 5.734}, "sites": [["Co", "2a", 0.75, 0.25, 0], ["Pt", "2c", 0.25, 0.25, 0.3867], ["P", "2c", 0.25, 0.25, 0.7826]], "relaxed_in": "r²SCAN", "starting_structure": "a calculated one from the Alexandria database"}, "values": {"unscreened_plasma_energy_of_free_electrons_eV": 2.68, "least_unscreened_plasma_energy_over_polarisations_eV": 2.62, "polarisation_of_plasmon_and_onset": "none, as they are those of the mean ε", "lowest_plasmon_eV": 22.9, "interband_onset_eV": null, "reflectance_percent": {"450 nm": 38, "550 nm": 43, "633 nm": 46, "650 nm": 47}, "permittivity_at_633_nm": {"ε1": 4.9, "ε2": 14}, "dip_in_reflectance": {"wavelength_nm": 440, "reflectance_percent": 38}, "interband_ε2": {"0.5 eV": 53, "0.75 eV": 31, "1 eV": 22, "1.25 eV": 29, "1.5 eV": 25, "2 eV": 14, "3 eV": 12, "5 eV": 11}, "colour_CIELAB": {"L*": 72, "a*": 1, "b*": 5, "C*": 5}, "sunlight_absorbed_by_an_opaque_piece_percent": 51, "daylight_through_a_10_nm_film_percent": 32, "width_of_hyperbolic_range_eV": 0.0, "absorption_of_a_small_sphere_in_water_um2_per_um3": {"400 to 700 nm": 13, "700 to 1350 nm": 5.7}, "mean_interband_ε2_from_800_to_2500_nm": 30}, "ground_state": {"method": "r²SCAN", "program": "dft", "energy_above_hull_meV_per_atom": 50, "magnetic_order": "none"}, "notes_on_the_results": {"notes": ["The free electrons' plasma energy is 2.68 eV (2.6 across c and 2.8 along c). The mean ε₁ first rises through zero at 0.73 eV, but with an ε₂ of 34 that is too damped to count as a plasmon. The lowest zero that is sharp, or has little loss, is the plasmon at 22.90 eV.", "Up to 8 eV, the mean ε₂ of the transitions between bands has local peaks of 30 at 1.3 eV and 16 at 3.8 eV. It is already over 1 at 0.3 eV, the lowest energy that is looked at, so no onset is given. A clear window, in which it stays under 1 just above the plasmon, is looked for only where the plasmon lies under 5 eV.", "At 633 nm, by axis, ε is 9.5 + 13i across c and −4.2 + 16i along c. Depending on the polarisation, it reflects 41% across c and 56% along c, a contrast of 14 points by the unrounded values.", "The absorption of a small sphere of it in water has no strong, clear peak between 0.5 and 5 eV, but rises to 44 μm² per μm³ by 5 eV. The sphere's plasmon needs ε₁ near −3.5 and a small ε₂.", "From 1.44 eV to 2.20 eV, ε₁ is negative for one polarisation and positive for another, and that is the widest of several such stretches. But to count as hyperbolic it has to be larger in size than ε₂ in both, and no such range is 0.05 eV wide. Within that stretch it comes nearest at 1.76 eV, where ε is 8.6 + 12i across c and −9.6 + 23i along c."]}, "run_times": {"this_property": ["r²SCAN single point with independent-particle optics (6 atoms, 720 k-points, 180-point k-mesh for the optics, 86 bands, k·p interpolation between the k-points): 43 s on 4 vCPUs (AMD EPYC)."]}}